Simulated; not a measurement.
{"formula": "Na4NpO4", "space_group": "C2/m", "property": "refractive index and optical absorption", "method": {"name": "r²SCAN by independent particles, moved to HSE06's gap, without excitons, local fields, phonons or spin–orbit coupling", "program": "dft", "known_error": "In our test on PbTe, whose gap spin–orbit coupling nearly closes, this method falsely made it a solar cell of 28% efficiency."}, "notes": ["Spin–orbit coupling, which is left out, splits a partly filled f shell, and may change the gap and this spectrum markedly.", "The onsets share the error of HSE06's gap. We have no test on such magnets, and in our tests on four magnetic dioxides of actinides HSE06 missed the measured gap by 0.3 eV on average.", "The remaining notes are on the crystal's structure and ground state.", "A partly filled 5f shell has several states in r²SCAN, and a calculation can end in one that is up to 0.1 eV per atom above the lowest, with another gap and another ranking of the magnetic orders.", "The ground state's moments on neptunium are the spins alone, without the orbital moments that spin–orbit coupling brings. The real moments on neptunium, and their order, may be quite different, or they may vanish.", "r²SCAN puts the filled 5f levels of neptunium too high and the empty ones too low, so the real gap may be much wider than r²SCAN's, as it was by 1.5 to 2 eV in our tests of three dioxides.", "The ground state's two gaps alone don't show whether spin–orbit coupling has inverted the bands.", "With spin–orbit coupling a gap in r²SCAN is usually too narrow, unless the bands are inverted, so it needn't be nearer the real one than the gap without.", "r²SCAN can choose the wrong magnetic order, or give one to a crystal that really has none."], "caution": "Some of these results are doubtful; see the notes after them.", "structure": {"cell": {"a": 11.389, "b": 3.492, "c": 8.172, "beta": 122.05}, "sites": [["Na", "4i", 0.204, 0, 0.8186], ["Na", "4i", 0.3654, 0, 0.6005], ["Np", "2a", 0, 0, 0], ["O", "4i", 0.1985, 0, 0.2769], ["O", "4i", 0.4243, 0, 0.109]], "relaxed_in": "r²SCAN", "starting_structure": "a calculated one from the Alexandria database"}, "values": {"refractive_index_at_long_wavelengths": 1.76, "electronic_permittivity": 3.11, "refractive_index_at_589_nm": 1.86, "refractive_index_at_589_nm_by_polarisation": {"at 19° from c": 1.77, "at 5° from b": 1.85, "at 51° from a": 1.95}, "birefringence_at_long_wavelengths": 0.117, "birefringence_at_589_nm": 0.183, "abbe_number": null, "onset_of_direct_absorption_at_1_per_μm_eV": 2.18, "onset_above_band_gap_eV": 0.19, "onset_of_direct_absorption_at_10_per_μm_eV": 4.13, "direct_absorption_at_589_nm_per_μm": 0.85, "efficiency_of_an_ideal_solar_cell_0.5_μm_thick_by_direct_absorption_percent": 17.1}, "ground_state": {"method": "r²SCAN", "program": "dft", "energy_above_hull_meV_per_atom": 41, "magnetic_order": "antiferromagnetic"}, "notes_on_the_results": {"notes": ["Spin–orbit coupling takes much of r²SCAN's gap, so this spectrum, which lacks it, may be far from the real one.", "Every transition is moved up by 1.51 eV, which makes the least direct gap 1.99 eV, as in HSE06. That is also its band gap.", "The transition across r²SCAN's least direct gap is weak: its Kane energy 2|p|²/m is 0.01 eV, as a mean over polarisations. No transition at that point up to 3.0 eV higher has a mean Kane energy of 1 eV.", "Some polarisation reaches 1 per μm at 2.03 eV, and at 2.52 eV all of them do, a spread of 0.50 eV. The first polarisation lies at 27° from b and the last at 10° from c, 86° apart.", "Up to 9 eV, the mean ε₂, smoothed by 0.1 eV, has peaks of 0.38 at 2.6 eV, 0.75 at 4.2 eV, 2.2 at 6.4 eV and 3.7 at 7.6 eV.", "Light of 589 nm lies above the direct gap, so the index there is the real part of a complex one, which we haven't tested and which can change fast with the wavelength. The mean index rises by 0.0133 from 656 to 486 nm, for an Abbe number of 64.5, which doesn't count, since the crystal absorbs at or near those wavelengths.", "Sunlight (AM1.5G) offers 14.9 mA/cm² above the band gap of 1.99 eV, of which a film 500 nm thick on a mirror, with no reflection at its front, absorbs 11.0. With only the radiative loss of a perfect absorber with that gap, a film's efficiency would be 17.1%. That is as uncertain as the absorption near the edge.", "The shift exceeds the gap that it corrects, so the strength of the absorption near the edge is uncertain. Where that absorption is strong, the index is uncertain too, even at long wavelengths. In a magnet one shift for all transitions is crude, and those within an ion's own shell, which colour many such crystals, are missing. With Np, spin–orbit coupling could lower the edge by anything from almost nothing to about 1.2 eV, and no value from this spectrum is corrected for that. If p, d or f levels of Np form a band edge, spin–orbit coupling mixes them, which can brighten a weak or forbidden transition, though not one that parity forbids, and can shrink the spread between polarisations. r²SCAN misplaces the f levels of Np, so the transitions from or to them are unreliable."]}, "run_times": {"this_property": ["HSE06 single point with band energies, 2 runs (18 atoms, 36 k-points, bands at 6 k-points, spin-polarised): 11 to 15 min each on 16 vCPUs (Intel Xeon).", "PBEsol+U single point, 2 runs (18 atoms, 12 k-points, spin-polarised): 11 s to 4.2 min each on 4 vCPUs (Intel Xeon).", "PBEsol+U search for the lowest filling of the orbitals (18 atoms, 12 k-points, spin-polarised, light settings): 4.7 min on 4 vCPUs (Intel Xeon).", "r²SCAN single point with independent-particle optics, 2 runs (18 atoms, 175 k-points, spin-polarised): 4.9 min (1 k-point for the optics, 46 empty bands) and 23 min (82 empty bands, k·p interpolation between the k-points) on 16 vCPUs (Intel Xeon).", "Together these used 15 vCPU-hours."]}}